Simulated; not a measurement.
{"material": "amorphous Sb₁₉S₇₆Se₅", "family": "infrared chalcogenide glasses", "design": {"base": "S", "second": "Sb", "second_percent": 19, "third": "Se", "third_percent": 5, "fourth": null, "fourth_percent": 0}, "nominal_atomic_percent": {"S": 76.0, "Sb": 19.0, "Se": 5.0}, "method": "One cell of this glass. A learned potential (a NEP) made a melt of about 100 atoms at 1400 K. The DFT code then cooled it on r²SCAN+rVV10's own forces, from 1200 to 300 K at 14 K/ps under 0.3 GPa, at Γ, with large-core PAW datasets, a cutoff of 300 eV, a smearing of 0.15 eV, steps of 7 fs and a loose convergence of the electrons. It then relaxed the atoms and the volume at 0 K, with its usual datasets. One cell's values scatter about the glass's. The load was chosen to bring six trial glasses near their measured densities when a learned potential cooled them. So fast a quench leaves more disorder than a real glass has, and the composition may really crystallise or unmix. The DFT code calculated the cells in r²SCAN+rVV10 at Γ, without spin. A cell counts as relaxed if no force is over 0.15 eV/Å. A learned potential proposes how the ions follow a strain or a field, and directions in which it slides are pinned. That can leave one cell's modulus a fifth too high. The moduli are Voigt's averages, an upper bound. Neighbours are counted within 0.4 Å of the sum of their covalent radii but not across four-membered rings, and their means are over the atoms. The mean bond length averages each kind of bond's median. The formation energy is from the elements' crystals, in the same build and at the same cutoff but on their own k-meshes, with no correction. The electrons' responses are plain r²SCAN's. ε∞ and the Born charges are by perturbation theory, on a shifted 2×2×2 mesh. The spectrum is the DFT code's, of independent electrons on a 2×2×2 mesh, with the empty bands raised by HSE06's shift. Tauc's line is fitted where α is 100,000 to 400,000 per cm. The index is at 1550 nm, from that spectrum alone. The index leaves out the defects' absorption, below the Tauc gap or under 0.25 eV in r²SCAN. From that cut up to the foot of the range of Tauc's fit, or to 0.2 eV above the cut if that is higher, ε₂ is capped by a curve of Tauc's form, (1 − cut/E)², which is scaled to meet the spectrum there, so that ε₂ falls to zero with no step. That shape is a choice. The cut, and the share of ε₂ that the cap keeps, are the whole glass's. A nearly gapless cell's index can be a fifth from the others'. In plain r²SCAN this cell's gap is 1.50 eV at Γ, but 1.42 eV on the spectrum's mesh, so a gap at Γ overstates its band gap.", "check_against_measurements": "None of these values has been checked against measurements.", "atoms_in_the_cell": {"S": 74, "Sb": 18, "Se": 5}, "density_g_per_cm3": 3.048, "youngs_modulus_gpa": null, "mean_coordination": 2.186, "mean_bond_length_angstrom": 2.286, "formation_energy_ev_per_atom": -0.044, "static_dielectric_constant": 8.077, "refractive_index": 2.383, "tauc_gap_ev": 1.911, "bulk_modulus_gpa": null, "shear_modulus_gpa": null, "electronic_dielectric_constant": 5.948, "hse06_gap_between_levels_at_gamma_ev": 1.983, "failures": [], "structure_relaxed_by_dft": {"cubic_cell_side_angstrom": 13.928, "positions_angstrom": {"S": [[7.295, 0.956, 9.922], [0.646, 0.292, 9.845], [11.417, 12.327, 8.48], [8.189, 5.825, 2.838], [6.858, 5.155, 8.549], [1.58, 13.758, 0.874], [2.811, 2.872, 3.195], [2.488, 12.726, 13.288], [8.881, 7.18, 4.17], [4.807, 10.555, 10.833], [6.536, 6.657, 1.843], [8.294, 8.085, 7.355], [3.009, 13.823, 7.48], [13.676, 9.746, 5.659], [3.387, 5.601, 7.746], [13.105, 1.94, 3.803], [3.347, 11.259, 5.555], [11.259, 11.866, 1.032], [12.917, 8.45, 0.043], [0.265, 1.436, 8.268], [0.657, 4.684, 5.431], [7.811, 1.279, 2.278], [13.454, 9.511, 7.692], [0.091, 4.933, 12.598], [1.577, 9.426, 2.924], [11.546, 4.274, 6.325], [2.564, 13.204, 9.321], [11.527, 5.196, 1.375], [0.713, 6.06, 2.086], [1.996, 12.773, 5.998], [8.16, 8.423, 9.357], [1.418, 3.159, 8.634], [13.417, 12.59, 3.318], [7.36, 4.257, 13.574], [3.193, 7.771, 10.139], [11.492, 1.096, 10.692], [3.868, 5.874, 4.07], [2.228, 10.794, 0.003], [12.721, 11.022, 2.233], [11.167, 7.852, 13.126], [10.71, 3.434, 2.086], [6.296, 0.558, 8.141], [5.643, 12.64, 0.59], [5.311, 6.97, 5.106], [12.243, 12.972, 13.554], [10.205, 8.515, 3.162], [11.882, 1.241, 5.278], [3.636, 2.418, 11.509], [6.342, 3.095, 5.348], [9.892, 9.162, 6.573], [10.925, 1.987, 12.488], [9.897, 12.246, 4.313], [13.527, 7.748, 10.468], [6.127, 0.101, 11.391], [12.735, 5.905, 2.89], [9.15, 9.144, 1.574], [8.259, 11.869, 7.921], [10.188, 3.814, 11.919], [12.645, 11.799, 11.891], [5.882, 7.311, 12.167], [5.576, 13.597, 4.339], [12.079, 1.892, 2.004], [2.767, 13.31, 2.518], [5.215, 1.587, 12.511], [2.941, 9.75, 10.391], [6.285, 12.434, 8.001], [10.834, 3.505, 8.146], [11.811, 6.261, 6.685], [8.136, 3.741, 11.74], [7.616, 10.431, 2.177], [4.989, 8.875, 4.498], [4.321, 4.283, 10.948], [9.189, 2.419, 7.526], [0.166, 4.656, 9.184]], "Sb": [[2.928, 3.882, 5.456], [3.425, 10.85, 2.234], [5.327, 0.657, 2.092], [12.068, 12.638, 5.409], [11.311, 8.747, 10.855], [2.244, 9.034, 5.261], [0.328, 6.267, 7.265], [10.617, 12.716, 10.803], [1.115, 4.046, 0.734], [4.746, 4.196, 2.275], [0.717, 7.284, 12.616], [5.539, 9.612, 13.004], [8.063, 4.392, 6.535], [8.363, 10.863, 5.639], [8.047, 12.246, 0.534], [7.639, 0.98, 4.682], [7.776, 6.691, 13.562], [4.922, 3.748, 8.632]], "Se": [[9.519, 6.925, 10.287], [13.513, 11.521, 8.629], [7.866, 10.602, 12.413], [3.435, 5.161, 0.285], [4.24, 7.564, 8.109]]}}, "notes_on_the_results": {"why_null": "Values of youngs_modulus_gpa, bulk_modulus_gpa and shear_modulus_gpa that aren't known to be sound are left out."}, "run_times": ["melt and quench on a learned NEP in LAMMPS, and an anneal on PET-MAD-S 1.6, of which only 4 hot melts are used here, 6 runs (97 to 103 atoms): 1,372 to 2,031 s each on 4 vCPUs (AMD EPYC).", "r²SCAN+rVV10 dynamics in the DFT code, for one of a quench's four stages, 16 runs (97 to 103 atoms): 267 to 390 s each on one H100.", "r²SCAN+rVV10 relaxation, 4 runs (97 to 103 atoms): 55 to 143 s each on 8 vCPUs (AMD EPYC).", "r²SCAN optical spectrum and HSE06 levels in the DFT code, 4 runs (97 to 103 atoms): 60 to 663 s each on 16 vCPUs (AMD EPYC, Intel Xeon).", "r²SCAN+rVV10 elastic constants in the DFT code, with the ions' moves proposed by the learned potential PET-MAD-S 1.6, 4 runs (97 to 103 atoms): 411 to 528 s each on 16 vCPUs (Intel Xeon).", "r²SCAN response to a field in the DFT code, 4 runs (97 to 103 atoms): 15 to 18 s each on one H100.", "r²SCAN+rVV10 force constants in the DFT code, along moves proposed by the learned potential PET-MAD-S 1.6, 4 runs (97 to 103 atoms): 122 to 186 s each on 16 vCPUs (AMD EPYC, Intel Xeon)."]}